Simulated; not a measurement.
{"series": "Gases through monolayer 1H-WS₂ with one S vacancy in the upper face", "what_changes": "the gas", "about": "These values are gathered from the members' own records, and the series may have further members that aren't given here. A pair of members is compared in the methods that have both. The methods disagree on it if two put it in opposite orders, each by more than any stated margin, and it's otherwise too close to tell if one is within that margin. Signs are counted likewise. A percentage is null where the mean size is within the margin. Agreement between methods doesn't show that they're right.", "quantities": [{"quantity": "the highest saddle on the lowest way through that was found, over the free gas and the empty sheet (negative where it's no barrier to a molecule that comes from the gas), in eV", "methods_and_checks": ["Plane-wave PAW DFT in VASP 6.6.1, on a neutral, free-standing sheet. r²SCAN+rVV10 (in TaS₂ and NbS₂, rev-vdW-DF2) relaxed the minima and paths, which the learned potential PET-MAD-S 1.6 proposed, and the other functionals are single points at its structures. Energies are static, with no zero-point terms. This kind missed four of its five marks against measurements, in r²SCAN+rVV10, one of them only for want of two rates. The barriers out of bilayer silica's cage for Ar, Kr and Xe are 1% under, 11% over and 22% over those that we infer from release temperatures on Ru (Zhong et al., Adv. Funct. Mater. 29, 1806583), so their rise from Ar to Xe is 57% too steep. Ten wells on graphene are 19% deeper in all than values scaled from graphite's, and neon's twice as deep. Three wells' heights are within 4%. Of twelve measured limits on rates through perfect sheets, ten are met, and for two we have no rate. We found no measured barrier for a known vacancy, boundary or hole, so those are unchecked. The search can miss a lower path or minimum. Eight random cases were searched again, harder and from another seed: seven gave the same within 2 meV, and one a top 16% higher. In cells 1.8 times as large, three cases on graphene and h-BN had tops and wells within 7%. The other functionals are at the main one's lattice constant, so part of their spread is strain. In graphene and h-BN, RPBE gains about 0.8 eV for each Å by which the sheet's bonds lengthen in all, which can be most of a low barrier, and rev-vdW-DF2 a third of that. On the chalcogenides that turns the relaxations' noise into up to 0.01 eV, or all of helium's well. "], "members": [{"member": "H₂", "note": "There is no barrier to give, as the learned potential found no way on which the gas came through whole and left the sheet's atoms in their places. DFT didn't test that. The search met a minimum in which the gas has broken, 0.31 eV under the free gas in r²SCAN+rVV10, which includes any change in the sheet's own form. The barrier to that wasn't calculated."}, {"member": "He", "r²SCAN+rVV10": 5.76, "HSE06+D3(BJ)": 5.8, "rev-vdW-DF2": 5.63, "RPBE+D3(0)": 5.86}, {"member": "Ne", "r²SCAN+rVV10": 9.16, "HSE06+D3(BJ)": 9.5, "rev-vdW-DF2": 9.06, "RPBE+D3(0)": 9.63}, {"member": "Ar", "note": "There is no barrier to give, as the learned potential found no way on which the gas came through whole and left the sheet's atoms in their places. DFT didn't test that."}], "agreement": {"margin": 0.05, "all methods": {"on_each_member's_sign": {"agree": 2, "disagree": 0}, "on_each_pair's_order": {"agree": 1, "disagree": 0}}, "HSE06+D3(BJ) against r²SCAN+rVV10": {"on_each_member's_sign": {"agree": 2, "disagree": 0}, "on_each_pair's_order": {"agree": 1, "disagree": 0}, "mean_difference": 0.19, "mean_absolute_difference_as_percent_of_the_mean_size": 2.5, "mean_absolute_difference_in_changes_between_members_as_percent_of_their_mean_size": 8.8}, "rev-vdW-DF2 against r²SCAN+rVV10": {"on_each_member's_sign": {"agree": 2, "disagree": 0}, "on_each_pair's_order": {"agree": 1, "disagree": 0}, "mean_difference": -0.115, "mean_absolute_difference_as_percent_of_the_mean_size": 1.5, "mean_absolute_difference_in_changes_between_members_as_percent_of_their_mean_size": 0.9}, "RPBE+D3(0) against r²SCAN+rVV10": {"on_each_member's_sign": {"agree": 2, "disagree": 0}, "on_each_pair's_order": {"agree": 1, "disagree": 0}, "mean_difference": 0.285, "mean_absolute_difference_as_percent_of_the_mean_size": 3.8, "mean_absolute_difference_in_changes_between_members_as_percent_of_their_mean_size": 10.9}}}, {"quantity": "the lowest unbonded minimum that was found at the opening before any hump of the way through, from above, over the free gas and the empty sheet (negative where it binds), in eV", "methods_and_checks": ["Plane-wave PAW DFT in VASP 6.6.1, on a neutral, free-standing sheet. r²SCAN+rVV10 (in TaS₂ and NbS₂, rev-vdW-DF2) relaxed the minima and paths, which the learned potential PET-MAD-S 1.6 proposed, and the other functionals are single points at its structures. Energies are static, with no zero-point terms. This kind missed four of its five marks against measurements, in r²SCAN+rVV10, one of them only for want of two rates. The barriers out of bilayer silica's cage for Ar, Kr and Xe are 1% under, 11% over and 22% over those that we infer from release temperatures on Ru (Zhong et al., Adv. Funct. Mater. 29, 1806583), so their rise from Ar to Xe is 57% too steep. Ten wells on graphene are 19% deeper in all than values scaled from graphite's, and neon's twice as deep. Three wells' heights are within 4%. Of twelve measured limits on rates through perfect sheets, ten are met, and for two we have no rate. We found no measured barrier for a known vacancy, boundary or hole, so those are unchecked. The search can miss a lower path or minimum. Eight random cases were searched again, harder and from another seed: seven gave the same within 2 meV, and one a top 16% higher. In cells 1.8 times as large, three cases on graphene and h-BN had tops and wells within 7%. The other functionals are at the main one's lattice constant, so part of their spread is strain. In graphene and h-BN, RPBE gains about 0.8 eV for each Å by which the sheet's bonds lengthen in all, which can be most of a low barrier, and rev-vdW-DF2 a third of that. On the chalcogenides that turns the relaxations' noise into up to 0.01 eV, or all of helium's well. "], "members": [{"member": "H₂", "r²SCAN+rVV10": -0.069, "HSE06+D3(BJ)": -0.104, "rev-vdW-DF2": -0.081, "RPBE+D3(0)": -0.106}, {"member": "He", "r²SCAN+rVV10": -0.022, "HSE06+D3(BJ)": -0.028, "rev-vdW-DF2": -0.034, "RPBE+D3(0)": -0.043}, {"member": "Ne", "r²SCAN+rVV10": -0.088, "HSE06+D3(BJ)": -0.054, "rev-vdW-DF2": -0.061, "RPBE+D3(0)": -0.067}, {"member": "Ar", "r²SCAN+rVV10": -0.154, "HSE06+D3(BJ)": -0.189, "rev-vdW-DF2": -0.146, "RPBE+D3(0)": -0.159}], "agreement": {"margin": 0.02, "all methods": {"on_each_member's_sign": {"agree": 4, "disagree": 0}, "on_each_pair's_order": {"agree": 5, "disagree": 0, "too_close_to_tell": 1}}, "HSE06+D3(BJ) against r²SCAN+rVV10": {"on_each_member's_sign": {"agree": 4, "disagree": 0}, "on_each_pair's_order": {"agree": 5, "disagree": 0, "too_close_to_tell": 1}, "mean_difference": -0.0105, "mean_absolute_difference_as_percent_of_the_mean_size": 33.0, "mean_absolute_difference_in_changes_between_members_as_percent_of_their_mean_size": 56.9}, "rev-vdW-DF2 against r²SCAN+rVV10": {"on_each_member's_sign": {"agree": 4, "disagree": 0}, "on_each_pair's_order": {"agree": 5, "disagree": 0, "too_close_to_tell": 1}, "mean_difference": 0.00275, "mean_absolute_difference_as_percent_of_the_mean_size": 17.7, "mean_absolute_difference_in_changes_between_members_as_percent_of_their_mean_size": 33.0}, "RPBE+D3(0) against r²SCAN+rVV10": {"on_each_member's_sign": {"agree": 4, "disagree": 0}, "on_each_pair's_order": {"agree": 5, "disagree": 0, "too_close_to_tell": 1}, "mean_difference": -0.0105, "mean_absolute_difference_as_percent_of_the_mean_size": 25.2, "mean_absolute_difference_in_changes_between_members_as_percent_of_their_mean_size": 45.8}}}]}